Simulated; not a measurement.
{"formula": "PtIrTe3", "space_group": "R-3m", "property": "plasma frequency and Fermi velocity", "method": {"name": "r²SCAN+rVV10", "program": "The DFT code and BoltzTraP2 26.3.1", "known_error": "In our tests on 28 metals, its plasma frequencies missed the measured ones by 13% in the median and were mostly too high, most of all in the magnets Fe and FeSn, at 1.7 and 2.6 times the measured."}, "notes": ["BoltzTraP2 interpolated the bands from 612 irreducible k-points. The sums over the Fermi surface are at 300 K, without spin–orbit coupling. The plasma frequency is Drude's, unscreened. All electrons are taken to have one mean free path λ, which isn't calculated. Correlations that make electrons heavier are left out."], "structure": {"cell": {"a": 3.957, "c": 52.518}, "sites": [["Pt", "6c", 0, 0, 0.1527], ["Ir", "6c", 0, 0, 0.0514], ["Te", "6c", 0, 0, 0.2564], ["Te", "6c", 0, 0, 0.3586], ["Te", "6c", 0, 0, 0.4623]], "relaxed_in": "r²SCAN+rVV10", "starting_structure": "a calculated one, made by putting other elements into a structure from the Materials Project or the Crystallography Open Database and relaxing it with the learned potential PET-OMat"}, "values": {"plasma_frequency_eV": 4.46, "rms_fermi_velocity_1e5_m_per_s": 5.95, "resistivity_times_mean_free_path_1e-16_ohm_m2": 15.7, "lowest_plasma_frequency_eV": 3.01, "highest_plasma_frequency_eV": 5.04, "resistivity_times_mean_free_path_along_best_axis_1e-16_ohm_m2": 12.4, "resistivity_times_mean_free_path_along_worst_axis_1e-16_ohm_m2": 34.0}, "ground_state": {"method": "r²SCAN+rVV10", "program": "dft", "energy_above_hull_meV_per_atom": 50, "magnetic_order": "none"}, "notes_on_the_results": {"notes": ["The plasma frequency is 5.04 eV in the ab plane and 3.01 along c, with a root mean square of 4.46. On their own k-mesh, these sums have 0.51 states per eV and atom at the Fermi level.", "The resistivity times λ is 12.4 × 10⁻¹⁶ Ω m² in the ab plane and 34.0 along c, with a harmonic mean of 15.7."]}, "run_times": {"this_property": ["r²SCAN+rVV10 single point with band energies, 7 runs (10 atoms, 200 k-points): from 10 s (bands at 40 k-points) to 29 s (bands at 612 k-points) on 16 vCPUs (AMD EPYC), summing to 2.5 min.", "BoltzTraP2, band interpolation and Boltzmann transport, 4 runs (10 atoms, 9 bands): from 5 s (40 irreducible k-points) to 7 s (612 irreducible k-points) on 4 vCPUs (Intel Xeon), summing to 23 s.", "Together these used 42 vCPU-minutes."]}}